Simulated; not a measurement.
{"formula": "Y2Rh2In", "space_group": "C2/c", "property": "plasma frequency and Fermi velocity", "method": {"name": "r²SCAN", "program": "The DFT code and BoltzTraP2 26.3.1", "known_error": "In our tests on 28 metals, its plasma frequencies missed the measured ones by 13% in the median and were mostly too high, most of all in the magnets Fe and FeSn, at 1.7 and 2.6 times the measured."}, "notes": ["BoltzTraP2 interpolated the bands from 2100 irreducible k-points. The sums over the Fermi surface are at 300 K, without spin–orbit coupling. The plasma frequency is Drude's, unscreened. All electrons are taken to have one mean free path λ, which isn't calculated. Correlations that make electrons heavier are left out."], "structure": {"cell": {"a": 10.175, "b": 5.453, "c": 8.091, "beta": 107.54}, "sites": [["Y", "8f", 0.146, 0.161, 0.1483], ["Rh", "8f", 0.1385, 0.3509, 0.5107], ["In", "4e", 0, 0.6601, 0.25]], "relaxed_in": "r²SCAN", "starting_structure": "a calculated one from the Alexandria database"}, "values": {"plasma_frequency_eV": 2.78, "rms_fermi_velocity_1e5_m_per_s": 3.22, "resistivity_times_mean_free_path_1e-16_ohm_m2": 22.7, "lowest_plasma_frequency_eV": 2.13, "highest_plasma_frequency_eV": 3.29, "resistivity_times_mean_free_path_along_best_axis_1e-16_ohm_m2": 17.1, "resistivity_times_mean_free_path_along_worst_axis_1e-16_ohm_m2": 33.9}, "ground_state": {"method": "r²SCAN", "program": "dft", "energy_above_hull_meV_per_atom": 19, "magnetic_order": "none"}, "notes_on_the_results": {"notes": ["The plasma frequency is 3.29 eV at 2° from the normal to the ab plane, 2.79 along b and 2.13 at 2° from a, with a root mean square of 2.78. On their own k-mesh, these sums have 0.61 states per eV and atom at the Fermi level.", "The resistivity times λ is 17.1 × 10⁻¹⁶ Ω m² normal to the ab plane, 22.6 along b and 33.9 along a, with a harmonic mean of 22.7.", "The remaining notes are on the crystal's structure and ground state.", "Another structure of this formula, one from Alexandria in space group Immm, lies 10 meV per atom below the crystal."]}, "run_times": {"this_property": ["r²SCAN single point with band energies, 8 runs (10 atoms, 200 k-points): from 13 s (bands at 115 k-points) to 25 s (bands at 1,050 k-points) on 16 vCPUs, summing to 2.7 min.", "BoltzTraP2, band interpolation and Boltzmann transport, 4 runs (10 atoms, 7 bands): from 3 s (115 irreducible k-points) to 17 s (2,100 irreducible k-points) on 4 vCPUs (Intel Xeon), summing to 27 s.", "Together these used 46 vCPU-minutes."]}}